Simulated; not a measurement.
{"formula": "Sc2TiCo3", "space_group": "Cmmm", "property": "Bader charges", "method": {"name": "r²SCAN, with Bader's analysis of the density", "program": "our DFT code", "known_error": "In our tests on over 100 crystals, our DFT code's and VASP's mean charges of an element differed by 0.01 e in the median, and by about 0.3 e at most, in perchlorates, where our DFT code's match a calculation with all the electrons."}, "notes": ["Sites are numbered by element in the order of the structure's list, and are given only where an element's atoms differ by 0.05 e or more.", "A Bader charge is not an oxidation state: in a salt it's usually smaller, and in an alloy it also counts how the atoms share the space.", "Our own script averages the atoms' charges, and gives any maximum of the density on a bond between two like atoms of a non-metal or metalloid to those atoms.", "Electrons between the atoms, as in an electride, count as an atom's unless the density has a maximum there.", "The remaining notes are on the crystal's structure and ground state.", "r²SCAN puts the magnetic metals Cr, Fe and Co too low in energy beside many of their compounds, so one that has been made can seem unstable, most of all where that element is among its competing phases.", "r²SCAN can give a metal moments that are too large, or that the real one lacks, and can choose the wrong order."], "structure": {"cell": {"a": 4.379, "b": 13.116, "c": 3.075}, "sites": [["Sc", "4i", 0, 0.3335, 0], ["Ti", "2a", 0, 0, 0], ["Co", "2c", 0.5, 0, 0.5], ["Co", "4j", 0, 0.1561, 0.5]], "relaxed_in": "r²SCAN", "starting_structure": "a calculated one from the Alexandria database"}, "values": {"mean_charges_e": {"Sc": 1.43, "Ti": 1.29, "Co": -1.39}, "charges_of_unlike_sites_e": {"Co1": -1.27, "Co2": -1.44}, "mean_basin_volumes_Å3": {"Sc": 10.5, "Ti": 10.5, "Co": 18.9}}, "ground_state": {"method": "r²SCAN", "program": "our DFT code", "energy_above_hull_meV_per_atom": 7, "magnetic_order": "ferrimagnetic"}, "run_times": {"this_property": ["Our DFT code, r²SCAN single point with Bader charges (6 atoms, 972 k-points, spin-polarised): 98 s on 4 vCPUs (AMD EPYC)."]}}